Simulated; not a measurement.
{"formula": "TiNi2Pt8", "space_group": "C2/m", "property": "Bader charges", "method": {"name": "r²SCAN, with Bader's analysis of the density", "program": "our DFT code", "known_error": "In our tests on over 100 crystals, our DFT code's and VASP's mean charges of an element differed by 0.01 e in the median, and by about 0.3 e at most, in perchlorates, where our DFT code's match a calculation with all the electrons."}, "notes": ["Sites are numbered by element in the order of the structure's list, and are given only where an element's atoms differ by 0.05 e or more.", "A Bader charge is not an oxidation state: in a salt it's usually smaller, and in an alloy it also counts how the atoms share the space.", "Our own script averages the atoms' charges, and gives any maximum of the density on a bond between two like atoms of a non-metal or metalloid to those atoms.", "Electrons between the atoms, as in an electride, count as an atom's unless the density has a maximum there.", "The values leave out spin–orbit coupling.", "The remaining notes are on the crystal's structure and ground state.", "r²SCAN can give a metal moments that are too large, or that the real one lacks, and can choose the wrong order."], "structure": {"cell": {"a": 13.863, "b": 3.904, "c": 6.154, "beta": 106.48}, "sites": [["Ti", "2a", 0, 0, 0], ["Ni", "4i", 0.2764, 0, 0.3662], ["Pt", "4i", 0.0985, 0, 0.4496], ["Pt", "4i", 0.1818, 0, 0.9192], ["Pt", "4i", 0.3628, 0, 0.8126], ["Pt", "4i", 0.4528, 0, 0.2735]], "relaxed_in": "r²SCAN", "starting_structure": "a calculated one from the Alexandria database"}, "values": {"mean_charges_e": {"Ti": 1.7, "Ni": 0.46, "Pt": -0.33}, "charges_of_unlike_sites_e": {"Pt1": -0.33, "Pt2": -0.29, "Pt3": -0.37, "Pt4": -0.33}, "mean_basin_volumes_Å3": {"Ti": 8.5, "Ni": 10.2, "Pt": 16.3}}, "ground_state": {"method": "r²SCAN", "program": "our DFT code", "energy_above_hull_meV_per_atom": 49, "magnetic_order": "ferromagnetic"}, "run_times": {"this_property": ["Our DFT code, r²SCAN single point with Bader charges (11 atoms, 640 k-points, spin-polarised): 93 s on 16 vCPUs (AMD EPYC)."]}}